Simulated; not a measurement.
{"formula": "ScHfFeRh", "space_group": "P4mm", "property": "plasma frequency and Fermi velocity", "method": {"name": "r²SCAN", "program": "The DFT code and BoltzTraP2 26.3.1", "known_error": "In our tests on 28 metals, its plasma frequencies missed the measured ones by 13% in the median and were mostly too high, most of all in the magnets Fe and FeSn, at 1.7 and 2.6 times the measured."}, "notes": ["BoltzTraP2 interpolated the bands from 671 irreducible k-points. The sums over the Fermi surface are at 300 K, without spin–orbit coupling. The plasma frequency is Drude's, unscreened. All electrons are taken to have one mean free path λ, which isn't calculated. Correlations that make electrons heavier are left out.", "These are the figures of the magnetic order that is given, and can change much with that order.", "The remaining notes are on the crystal's structure and ground state.", "r²SCAN puts the magnetic metals Cr, Fe and Co too low in energy beside many of their compounds, so one that has been made can seem unstable, most of all where that element is among its competing phases.", "r²SCAN can give a metal moments that are too large, or that the real one lacks, and can choose the wrong order."], "structure": {"cell": {"a": 3.165, "c": 6.427}, "sites": [["Sc", "1a", 0, 0, 0], ["Hf", "1a", 0, 0, 0.4787], ["Fe", "1b", 0.5, 0.5, 0.2509], ["Rh", "1b", 0.5, 0.5, 0.7379]], "relaxed_in": "r²SCAN", "starting_structure": "a calculated one from the Alexandria database"}, "values": {"plasma_frequency_eV": 3.25, "rms_fermi_velocity_1e5_m_per_s": 4.85, "resistivity_times_mean_free_path_1e-16_ohm_m2": 23.9, "lowest_plasma_frequency_eV": 2.96, "highest_plasma_frequency_eV": 3.78, "resistivity_times_mean_free_path_along_best_axis_1e-16_ohm_m2": 18.7, "resistivity_times_mean_free_path_along_worst_axis_1e-16_ohm_m2": 27.8}, "ground_state": {"method": "r²SCAN", "program": "dft", "energy_above_hull_meV_per_atom": 86, "magnetic_order": "antiferromagnetic"}, "notes_on_the_results": {"notes": ["The plasma frequency is 2.96 eV in the ab plane and 3.78 along c, with a root mean square of 3.25. On their own k-mesh, these sums have 0.28 states per eV and atom at the Fermi level.", "The resistivity times λ is 27.8 × 10⁻¹⁶ Ω m² in the ab plane and 18.7 along c, with a harmonic mean of 23.9."]}, "run_times": {"this_property": ["r²SCAN single point with band energies, 5 runs (8 atoms, 640 k-points, spin-polarised): from 43 s (bands at 108 k-points) to 61 s (bands at 320 k-points) on 16 vCPUs (AMD EPYC), summing to 4.6 min.", "BoltzTraP2, band interpolation and Boltzmann transport, 3 runs (8 atoms, 14 bands): from 9 s (108 irreducible k-points) to 13 s (671 irreducible k-points) on 4 vCPUs (AMD EPYC), summing to 35 s.", "Together these used 75 vCPU-minutes."]}}